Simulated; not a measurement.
{"formula": "SrSn3O4", "space_group": "P-62c", "property": "dielectric response", "method": {"name": "r²SCAN perturbation theory, at 0 K", "program": "dft", "known_error": "In our tests against measurements, in r²SCAN, electronic permittivities of main-group and closed-shell compounds were typically 4% too high (65 crystals)."}, "notes": ["The indices and the reflectance, at normal incidence, hold well below the gap and above the vibrations, and the polarisability is by Clausius and Mossotti's relation. A single permittivity is a mean over directions, and the single index and the reflectance follow from the mean electronic permittivity. The principal indices are listed lowest first, and the birefringence is their spread.", "Tensors have x along a and y in the plane of a and b, and a Born tensor is that of the atom at its site's listed position, with a row for each direction of the field. An element's sites are numbered in the structure's order.", "The listed frequencies are harmonic, at Γ and transverse, with each degenerate set given once, and a negative one is imaginary. Stability away from Γ wasn't calculated.", "The values leave out spin–orbit coupling.", "The remaining notes are on the crystal's structure and ground state.", "The gap in r²SCAN is typically 20 to 30% too narrow, by our tests."], "values": {"static_permittivity": null, "electronic_permittivity": 5.77, "ionic_permittivity": null, "refractive_index": 2.4, "principal_refractive_indices": [2.371, 2.371, 2.464], "birefringence": 0.093, "reflectance_below_the_gap": 0.17, "electronic_polarisability_Å3_per_formula_unit": 21.3, "static_permittivity_tensor": null, "electronic_permittivity_tensor": [[5.62, 0, 0], [0, 5.62, 0], [0, 0, 6.07]], "born_charges_e": [{"site": "Sr", "mean": 2.69, "tensor": [[2.72, -0.01, 0], [0.01, 2.72, 0], [0, 0, 2.63]]}, {"site": "Sn", "mean": 2.62, "tensor": [[2.54, 0.23, 0], [0.33, 2.51, 0], [0, 0, 2.81]]}, {"site": "O1", "mean": -2.71, "tensor": [[-3.37, 0.55, 0], [-0.55, -3.37, 0], [0, 0, -1.39]]}, {"site": "O2", "mean": -2.62, "tensor": [[-2.36, 0, 0], [0, -2.26, -0.93], [0, -1.25, -3.23]]}], "infrared_active_frequencies_cm-1": [-97, 68, 92, 101, 104, 133, 157, 257, 257, 396, 479, 532, 539, 648], "permittivity_that_each_adds": null, "other_optical_frequencies_cm-1": [52, 69, 91, 115, 131, 153, 155, 186, 196, 201, 314, 349, 393, 397, 536, 639], "highest_polar_longitudinal_frequency_cm-1": 649}, "structure": {"cell": {"a": 7.501, "c": 5.97}, "sites": [["Sr", "2c", "1/3", "2/3", 0.25], ["Sn", "6h", 0.3423, 0.1632, 0.25], ["O", "2d", "2/3", "1/3", 0.25], ["O", "6g", 0.3898, 0, 0]], "relaxed_in": "r²SCAN", "starting_structure": "a calculated one, made by putting other elements into a structure from the Materials Project or the Crystallography Open Database and relaxing it with the learned potential PET-OMat"}, "ground_state": {"method": "r²SCAN", "program": "dft", "energy_above_hull_meV_per_atom": 72, "magnetic_order": "none"}, "notes_on_the_results": {"notes": ["The static permittivity is too unsure to count as a result. A vibration at Γ is imaginary, at 97i cm⁻¹, so in r²SCAN the crystal would distort, unless zero-point motion or heat holds it. The ions' response holds only at a minimum. Moving the atoms along the vibration at 97i cm⁻¹ would lower the space group to P31c. From the electrons and the real vibrations alone, the static permittivity would be 14.1 in the plane of a and b and 19.7 along c, with a mean of 16.0.", "The lowest optical vibration's kinetic energy is 95% O, and the highest one's 96% O.", "By site, the lowest vibration's kinetic energy is 56% O2 and 38% O1."]}, "run_times": {"this_property": ["r²SCAN DFPT Γ-point phonons, permittivity and Born charges with their ground state (16 atoms, 80 k-points, further k-points of its own for the field's response): 69 s on 16 vCPUs (AMD EPYC)."]}}